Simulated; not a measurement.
{"series": "on bare amorphous InGaZnO₄: a precursor of Si dissociates at its bond to Cl", "what_changes": "the rest of the precursor", "about": "These values are gathered from the members' own records, and the series may have further members that aren't given here. A pair of members is compared in the methods that have both. The methods disagree on it if two put it in opposite orders, each by more than any stated margin, and it's otherwise too close to tell if one is within that margin. Signs are counted likewise. A percentage is null where the mean size is within the margin. Agreement between methods doesn't show that they're right.", "quantities": [{"quantity": "the adsorption energy, in eV", "methods_and_checks": ["Plane-wave PAW DFT on slabs in VASP 6.6.1, with no zero-point terms. A learned potential proposed the structures, r²SCAN+rVV10 converged them, and any other method is a single point on those. This sort of step missed our check against measurements. Against 2 measured activation energies of water's and methanol's sticking on Si(001), with zero-point terms added, r²SCAN+rVV10 was off by 0.45 eV on average (123% of their mean size), and too low in each. On the same structures the error was 0.27 eV (74%) in HSE06-D3(BJ), 0.33 eV (92%) in rev-vdW-DF2, 0.15 eV (40%) in RPBE. An apparent activation energy of sticking is only a rough measure of the saddle's energy from the gas. No precursor was checked. These checks, and any counts of repeated searches, are from calculations in our DFT code, another code. On our DFT code's structures for 81 cases, VASP's barriers and energies differed from that code's by a mean 0.016 eV in r²SCAN+rVV10 (1.4% of their mean size), by 0.009 eV or less in HSE06-D3(BJ) and RPBE (under 1%), and by 0.031 eV in rev-vdW-DF2 (3%). In the 38 quickest of 64 cases that were repeated whole, r²SCAN+rVV10's values differed by a median 0.013 eV (1%). But three of those searches ended with another path or site, and had values up to fourfold, or 1.5 eV, apart. RPBE has no dispersion term, so can put a state that dispersion binds, as it does a large adsorbed molecule, far too high. The methods' agreement is therefore also counted without it."], "members": [{"member": "SiCl₄", "note": "It lies at whichever site of one amorphous patch its own search chose, so a difference from another member can be that of their sites.", "r²SCAN+rVV10": -1.36, "HSE06-D3(BJ)": -1.48, "rev-vdW-DF2": -1.05, "RPBE": 0.44}, {"member": "SiH₂Cl₂", "note": "Its own record lists a doubt. A deeper minimum, in which a bond had already parted, isn't counted. It lies at whichever site of one amorphous patch its own search chose, so a difference from another member can be that of their sites.", "r²SCAN+rVV10": -1.19, "HSE06-D3(BJ)": -1.26, "rev-vdW-DF2": -1.0, "RPBE": -0.3}], "agreement": {"margin": 0.03, "all methods but RPBE": {"on_each_member's_sign": {"agree": 2, "disagree": 0}, "on_each_pair's_order": {"agree": 1, "disagree": 0}}, "all methods": {"on_each_member's_sign": {"agree": 1, "disagree": 1}, "on_each_pair's_order": {"agree": 0, "disagree": 1}}, "HSE06-D3(BJ) against r²SCAN+rVV10": {"on_each_member's_sign": {"agree": 2, "disagree": 0}, "on_each_pair's_order": {"agree": 1, "disagree": 0}, "mean_difference": -0.095, "mean_absolute_difference_as_percent_of_the_mean_size": 7.5, "mean_absolute_difference_in_changes_between_members_as_percent_of_their_mean_size": 29.4}, "rev-vdW-DF2 against r²SCAN+rVV10": {"on_each_member's_sign": {"agree": 2, "disagree": 0}, "on_each_pair's_order": {"agree": 1, "disagree": 0}, "mean_difference": 0.25, "mean_absolute_difference_as_percent_of_the_mean_size": 19.6, "mean_absolute_difference_in_changes_between_members_as_percent_of_their_mean_size": 70.6}, "RPBE against r²SCAN+rVV10": {"on_each_member's_sign": {"agree": 1, "disagree": 1}, "on_each_pair's_order": {"agree": 0, "disagree": 1}, "mean_difference": 1.34, "mean_absolute_difference_as_percent_of_the_mean_size": 105.5, "mean_absolute_difference_in_changes_between_members_as_percent_of_their_mean_size": 535.3}}}, {"quantity": "the reaction energy, in eV", "methods_and_checks": ["Plane-wave PAW DFT on slabs in VASP 6.6.1, with no zero-point terms. A learned potential proposed the structures, r²SCAN+rVV10 converged them, and any other method is a single point on those. This sort of step missed our check against measurements. Against 2 measured activation energies of water's and methanol's sticking on Si(001), with zero-point terms added, r²SCAN+rVV10 was off by 0.45 eV on average (123% of their mean size), and too low in each. On the same structures the error was 0.27 eV (74%) in HSE06-D3(BJ), 0.33 eV (92%) in rev-vdW-DF2, 0.15 eV (40%) in RPBE. An apparent activation energy of sticking is only a rough measure of the saddle's energy from the gas. No precursor was checked. These checks, and any counts of repeated searches, are from calculations in our DFT code, another code. On our DFT code's structures for 81 cases, VASP's barriers and energies differed from that code's by a mean 0.016 eV in r²SCAN+rVV10 (1.4% of their mean size), by 0.009 eV or less in HSE06-D3(BJ) and RPBE (under 1%), and by 0.031 eV in rev-vdW-DF2 (3%). In the 38 quickest of 64 cases that were repeated whole, r²SCAN+rVV10's values differed by a median 0.013 eV (1%). But three of those searches ended with another path or site, and had values up to fourfold, or 1.5 eV, apart. RPBE has no dispersion term, so can put a state that dispersion binds, as it does a large adsorbed molecule, far too high. The methods' agreement is therefore also counted without it."], "members": [{"member": "SiCl₄", "note": "It lies at whichever site of one amorphous patch its own search chose, so a difference from another member can be that of their sites.", "r²SCAN+rVV10": -3.1, "HSE06-D3(BJ)": -3.27, "rev-vdW-DF2": -2.67, "RPBE": -1.67}, {"member": "SiH₂Cl₂", "note": "Its own record lists a doubt. A deeper minimum, in which a bond had already parted, isn't counted. It lies at whichever site of one amorphous patch its own search chose, so a difference from another member can be that of their sites.", "r²SCAN+rVV10": -2.94, "HSE06-D3(BJ)": -3.07, "rev-vdW-DF2": -2.56, "RPBE": -1.74}], "agreement": {"margin": 0.03, "all methods but RPBE": {"on_each_member's_sign": {"agree": 2, "disagree": 0}, "on_each_pair's_order": {"agree": 1, "disagree": 0}}, "all methods": {"on_each_member's_sign": {"agree": 2, "disagree": 0}, "on_each_pair's_order": {"agree": 0, "disagree": 1}}, "HSE06-D3(BJ) against r²SCAN+rVV10": {"on_each_member's_sign": {"agree": 2, "disagree": 0}, "on_each_pair's_order": {"agree": 1, "disagree": 0}, "mean_difference": -0.15, "mean_absolute_difference_as_percent_of_the_mean_size": 5.0, "mean_absolute_difference_in_changes_between_members_as_percent_of_their_mean_size": 25.0}, "rev-vdW-DF2 against r²SCAN+rVV10": {"on_each_member's_sign": {"agree": 2, "disagree": 0}, "on_each_pair's_order": {"agree": 1, "disagree": 0}, "mean_difference": 0.405, "mean_absolute_difference_as_percent_of_the_mean_size": 13.4, "mean_absolute_difference_in_changes_between_members_as_percent_of_their_mean_size": 31.3}, "RPBE against r²SCAN+rVV10": {"on_each_member's_sign": {"agree": 2, "disagree": 0}, "on_each_pair's_order": {"agree": 0, "disagree": 1}, "mean_difference": 1.31, "mean_absolute_difference_as_percent_of_the_mean_size": 43.5, "mean_absolute_difference_in_changes_between_members_as_percent_of_their_mean_size": 143.8}}}]}